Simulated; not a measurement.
{"formula": "Sc6Ru5Al", "space_group": "Immm", "property": "optical response and colour of a metal", "method": {"name": "r²SCAN", "program": "dft", "known_error": "In our tests on 21 metals, its reflectance near 633 nm missed the measured one by 4 percentage points in the median, but by 19 to 28 in copper, TiN and AuAl₂, and in an earlier test by 38 in VN."}, "notes": ["The spectrum is that of independent particles, without local fields or spin–orbit coupling. The free electrons' damping isn't calculated, but taken as 0.1 eV. The transitions between bands are smeared by 0.1 eV, and their lifetimes, which would smooth peaks and dips, are left out.", "A reflectance is a flat surface's at normal incidence, and the colour is that of its mirror reflection in daylight. They and ε are means over polarisations. The film is free-standing and has that mean ε, and the sunlight is AM1.5G. The sphere is far smaller than the wavelength, and a value for a range is a mean over photon energy. The dip is the lowest clear local minimum from 390 to 750 nm, and its place is only rough.", "The lowest plasmon is taken as the first energy at which ε₁ rises through zero with an ε₂ under 2, or under 5 if that zero is sharp. The strongest peak of energy loss can lie far higher. Over 8 eV ε₁ often grazes zero, so the plasmon can be many eV wide, and another zero could have counted. Its energy hasn't been tested against measurement."], "structure": {"cell": {"a": 4.546, "b": 6.49, "c": 13.593}, "sites": [["Sc", "4g", 0, 0.2333, 0], ["Sc", "8l", 0, 0.2584, 0.3277], ["Ru", "2b", 0, 0.5, 0.5], ["Ru", "4i", 0, 0, 0.1678], ["Ru", "4j", 0.5, 0, 0.3403], ["Al", "2c", 0.5, 0.5, 0]], "relaxed_in": "r²SCAN", "starting_structure": "a calculated one from the Alexandria database"}, "values": {"unscreened_plasma_energy_of_free_electrons_eV": 4.0, "least_unscreened_plasma_energy_over_polarisations_eV": 3.61, "polarisation_of_plasmon_and_onset": "along b", "lowest_plasmon_eV": 12.83, "interband_onset_eV": null, "reflectance_percent": {"450 nm": 41, "550 nm": 44, "633 nm": 46, "650 nm": 46}, "permittivity_at_633_nm": {"ε1": 1.5, "ε2": 14}, "dip_in_reflectance": {"wavelength_nm": 450, "reflectance_percent": 41}, "interband_ε2": {"0.5 eV": 95, "0.75 eV": 66, "1 eV": 39, "1.25 eV": 22, "1.5 eV": 14, "2 eV": 14, "3 eV": 14, "5 eV": 11}, "colour_CIELAB": {"L*": 73, "a*": 1, "b*": 3, "C*": 3}, "sunlight_absorbed_by_an_opaque_piece_percent": 42, "daylight_through_a_10_nm_film_percent": 32, "width_of_hyperbolic_range_eV": 0.0, "absorption_of_a_small_sphere_in_water_um2_per_um3": {"400 to 700 nm": 15, "700 to 1350 nm": 6.8}, "mean_interband_ε2_from_800_to_2500_nm": 43}, "ground_state": {"method": "r²SCAN", "program": "dft", "energy_above_hull_meV_per_atom": 0, "magnetic_order": "none"}, "notes_on_the_results": {"notes": ["The free electrons' plasma energy is 4.00 eV (3.8 along a, 4.6 along b and 3.6 along c). The plasmon is given for light polarised along b, where the crystal conducts best. That polarisation's ε₁ first rises through zero at 1.77 eV, but with an ε₂ of 15 that is too damped to count as a plasmon. The lowest zero that is sharp, or has little loss, is the plasmon at 12.83 eV.", "Up to 8 eV, the mean ε₂ of the transitions between bands has a local peak of 19 at 4.0 eV. For light polarised along b, the ε₂ of the transitions between bands is already over 1 at 0.3 eV, the lowest energy that is looked at, so no onset is given. A clear window, in which it stays under 1 just above the plasmon, is looked for only where the plasmon lies under 5 eV.", "At 633 nm, depending on the polarisation, it reflects 44% along a, 49% along b and 45% along c, a contrast of 4 points by the unrounded values.", "The absorption of a small sphere of it in water has no strong, clear peak between 0.5 and 5 eV, but rises to 46 μm² per μm³ by 5 eV. The sphere's plasmon needs ε₁ near −3.5 and a small ε₂.", "From 1.77 eV to 1.89 eV, ε₁ is negative for one polarisation and positive for another. But to count as hyperbolic it has to be larger in size than ε₂ in both, and no such range is 0.05 eV wide. Within that stretch it comes nearest at 1.84 eV, where ε is −0.91 + 12i along a, 1.1 + 15i along b and 0.21 + 14i along c."]}, "run_times": {"this_property": ["r²SCAN single point with independent-particle optics (12 atoms, 320 k-points, 160-point k-mesh for the optics, 191 bands, k·p interpolation between the k-points): 2.8 min on 4 vCPUs (AMD EPYC)."]}}